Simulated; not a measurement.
{"series": "Core levels after adsorption of compounds of Ga on bare anatase TiO₂(101)", "what_changes": "the ligands", "about": "These values are gathered from the members' own records, and the series may have further members that aren't given here. A pair of members is compared in the methods that have both. The methods disagree on it if two put it in opposite orders, each by more than any stated margin, and it's otherwise too close to tell if one is within that margin. Signs are counted likewise. A percentage is null where the mean size is within the margin. Agreement between methods doesn't show that they're right.", "quantities": [{"quantity": "Ga 2p3/2 binding energy from the clean face's vacuum level, in eV", "methods_and_checks": ["Plane-wave PAW DFT in VASP 6.6.1, as the difference of total energies with and without a core hole, corrected on a surface for the hole's periodic images. Each functional takes the same structure, which r²SCAN+rVV10 in our DFT code relaxed, mostly from a learned potential's proposal. Each element's binding energies are tied to one measured line, so the functionals' agreement on their size shows little, and it's their changes between members that test them. The runs have a frozen core, and on our test molecules r²SCAN's 2p shifts of Al, Si, P and S were on average 6 to 7% larger than all-electron PySCF's, by up to 0.6 eV, and some metals' were off by as large a share or more. A small shift whose initial- and final-state parts nearly cancel can be off by a larger one. A member with unlike atoms of an element gives the sort that its note names. Unless the quantity names an element, that atom can be of another element from one member to the next, as the one that binds comes first. Outside metals each face has its own zero, its vacuum level, so a change of binding energy between faces includes that of their potentials, and spectra wouldn't show it as it stands. Members can differ in their site and coverage, and their own records have the known errors."], "members": [{"member": "GaMe3", "note": "2p3/2 of Ga in GaMe3, bonded to 3 C, and to O of the surface; its sort is unchecked against measurements", "r²SCAN": 1121.36, "HSE06": 1121.38, "PBEsol": 1121.24}, {"member": "GaEt3", "note": "2p3/2 of Ga in GaEt3, bonded to 3 C, and to O of the surface; its sort is unchecked against measurements", "r²SCAN": 1121.26, "HSE06": 1121.27, "PBEsol": 1121.14}], "agreement": {"margin": 0.1, "all methods": {"on_each_member's_sign": {"agree": 2, "disagree": 0}, "on_each_pair's_order": {"agree": 0, "disagree": 0, "too_close_to_tell": 1}}, "HSE06 against r²SCAN": {"on_each_member's_sign": {"agree": 2, "disagree": 0}, "on_each_pair's_order": {"agree": 0, "disagree": 0, "too_close_to_tell": 1}, "mean_difference": 0.015, "mean_absolute_difference_as_percent_of_the_mean_size": 0.0, "mean_absolute_difference_in_changes_between_members_as_percent_of_their_mean_size": null}, "PBEsol against r²SCAN": {"on_each_member's_sign": {"agree": 2, "disagree": 0}, "on_each_pair's_order": {"agree": 0, "disagree": 0, "too_close_to_tell": 1}, "mean_difference": -0.12, "mean_absolute_difference_as_percent_of_the_mean_size": 0.0, "mean_absolute_difference_in_changes_between_members_as_percent_of_their_mean_size": null}}}, {"quantity": "shift of the named atom's line from the free molecule's, in eV", "methods_and_checks": ["Plane-wave PAW DFT in VASP 6.6.1, as the difference of total energies with and without a core hole, corrected on a surface for the hole's periodic images. Each functional takes the same structure, which r²SCAN+rVV10 in our DFT code relaxed, mostly from a learned potential's proposal. Each element's binding energies are tied to one measured line, so the functionals' agreement on their size shows little, and it's their changes between members that test them. The runs have a frozen core, and on our test molecules r²SCAN's 2p shifts of Al, Si, P and S were on average 6 to 7% larger than all-electron PySCF's, by up to 0.6 eV, and some metals' were off by as large a share or more. A small shift whose initial- and final-state parts nearly cancel can be off by a larger one. A member with unlike atoms of an element gives the sort that its note names. Unless the quantity names an element, that atom can be of another element from one member to the next, as the one that binds comes first. Outside metals each face has its own zero, its vacuum level, so a change of binding energy between faces includes that of their potentials, and spectra wouldn't show it as it stands. Members can differ in their site and coverage, and their own records have the known errors."], "members": [{"member": "GaMe3", "note": "2p3/2 of Ga in GaMe3, bonded to 3 C, and to O of the surface; counted from free GaMe3's Ga bonded to 3 C; its sort is unchecked against measurements", "r²SCAN": -1.79, "HSE06": -1.78, "PBEsol": -1.83}, {"member": "GaEt3", "note": "2p3/2 of Ga in GaEt3, bonded to 3 C, and to O of the surface; counted from free GaEt3's Ga bonded to 3 C; its sort is unchecked against measurements", "r²SCAN": -1.51, "HSE06": -1.5, "PBEsol": -1.53}], "agreement": {"margin": 0.1, "all methods": {"on_each_member's_sign": {"agree": 2, "disagree": 0}, "on_each_pair's_order": {"agree": 1, "disagree": 0}}, "HSE06 against r²SCAN": {"on_each_member's_sign": {"agree": 2, "disagree": 0}, "on_each_pair's_order": {"agree": 1, "disagree": 0}, "mean_difference": 0.01, "mean_absolute_difference_as_percent_of_the_mean_size": 0.6, "mean_absolute_difference_in_changes_between_members_as_percent_of_their_mean_size": 0.0}, "PBEsol against r²SCAN": {"on_each_member's_sign": {"agree": 2, "disagree": 0}, "on_each_pair's_order": {"agree": 1, "disagree": 0}, "mean_difference": -0.03, "mean_absolute_difference_as_percent_of_the_mean_size": 1.8, "mean_absolute_difference_in_changes_between_members_as_percent_of_their_mean_size": 7.1}}}, {"quantity": "C 1s binding energy from the clean face's vacuum level, in eV", "methods_and_checks": ["Plane-wave PAW DFT in VASP 6.6.1, as the difference of total energies with and without a core hole, corrected on a surface for the hole's periodic images. Each functional takes the same structure, which r²SCAN+rVV10 in our DFT code relaxed, mostly from a learned potential's proposal. Each element's binding energies are tied to one measured line, so the functionals' agreement on their size shows little, and it's their changes between members that test them. The runs have a frozen core, and on our test molecules r²SCAN's 2p shifts of Al, Si, P and S were on average 6 to 7% larger than all-electron PySCF's, by up to 0.6 eV, and some metals' were off by as large a share or more. A small shift whose initial- and final-state parts nearly cancel can be off by a larger one. A member with unlike atoms of an element gives the sort that its note names. Unless the quantity names an element, that atom can be of another element from one member to the next, as the one that binds comes first. Outside metals each face has its own zero, its vacuum level, so a change of binding energy between faces includes that of their potentials, and spectra wouldn't show it as it stands. Members can differ in their site and coverage, and their own records have the known errors."], "members": [{"member": "GaMe3", "note": "1s of C in GaMe3, bonded to 3 H and Ga; its sort is unchecked against measurements", "r²SCAN": 288.33, "HSE06": 288.38, "PBEsol": 288.39}, {"member": "GaEt3", "note": "1s of C in GaEt3, bonded to 2 H, C and Ga; its sort is unchecked against measurements", "r²SCAN": 288.46, "HSE06": 288.49, "PBEsol": 288.55}], "agreement": {"margin": 0.1, "all methods": {"on_each_member's_sign": {"agree": 2, "disagree": 0}, "on_each_pair's_order": {"agree": 1, "disagree": 0}}, "HSE06 against r²SCAN": {"on_each_member's_sign": {"agree": 2, "disagree": 0}, "on_each_pair's_order": {"agree": 1, "disagree": 0}, "mean_difference": 0.04, "mean_absolute_difference_as_percent_of_the_mean_size": 0.0, "mean_absolute_difference_in_changes_between_members_as_percent_of_their_mean_size": 15.4}, "PBEsol against r²SCAN": {"on_each_member's_sign": {"agree": 2, "disagree": 0}, "on_each_pair's_order": {"agree": 1, "disagree": 0}, "mean_difference": 0.075, "mean_absolute_difference_as_percent_of_the_mean_size": 0.0, "mean_absolute_difference_in_changes_between_members_as_percent_of_their_mean_size": 23.1}}}, {"quantity": "shift from the substrate's own line, of a surface atom that the species has changed, in eV", "methods_and_checks": ["Plane-wave PAW DFT in VASP 6.6.1, as the difference of total energies with and without a core hole, corrected on a surface for the hole's periodic images. Each functional takes the same structure, which r²SCAN+rVV10 in our DFT code relaxed, mostly from a learned potential's proposal. Each element's binding energies are tied to one measured line, so the functionals' agreement on their size shows little, and it's their changes between members that test them. The runs have a frozen core, and on our test molecules r²SCAN's 2p shifts of Al, Si, P and S were on average 6 to 7% larger than all-electron PySCF's, by up to 0.6 eV, and some metals' were off by as large a share or more. A small shift whose initial- and final-state parts nearly cancel can be off by a larger one. A member with unlike atoms of an element gives the sort that its note names. Unless the quantity names an element, that atom can be of another element from one member to the next, as the one that binds comes first. Outside metals each face has its own zero, its vacuum level, so a change of binding energy between faces includes that of their potentials, and spectra wouldn't show it as it stands. Members can differ in their site and coverage, and their own records have the known errors."], "members": [{"member": "GaMe3", "note": "1s of surface O bonded to 2 Ti, and to Ga of the species; its sort is unchecked against measurements", "r²SCAN": 0.13, "HSE06": 0.11, "PBEsol": 0.13}, {"member": "GaEt3", "note": "1s of surface O bonded to 2 Ti, and to Ga of the species; its sort is unchecked against measurements", "r²SCAN": 0.13, "HSE06": 0.11, "PBEsol": 0.13}], "agreement": {"margin": 0.1, "all methods": {"on_each_member's_sign": {"agree": 2, "disagree": 0}, "on_each_pair's_order": {"agree": 0, "disagree": 0, "too_close_to_tell": 1}}, "HSE06 against r²SCAN": {"on_each_member's_sign": {"agree": 2, "disagree": 0}, "on_each_pair's_order": {"agree": 0, "disagree": 0, "too_close_to_tell": 1}, "mean_difference": -0.02, "mean_absolute_difference_as_percent_of_the_mean_size": 15.4, "mean_absolute_difference_in_changes_between_members_as_percent_of_their_mean_size": null}, "PBEsol against r²SCAN": {"on_each_member's_sign": {"agree": 2, "disagree": 0}, "on_each_pair's_order": {"agree": 0, "disagree": 0, "too_close_to_tell": 1}, "mean_difference": 0.0, "mean_absolute_difference_as_percent_of_the_mean_size": 0.0, "mean_absolute_difference_in_changes_between_members_as_percent_of_their_mean_size": null}}}]}